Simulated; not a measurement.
{"conductor": "Cu (fcc)", "boundary": "Σ7 (111) twist boundary", "disorientation_deg": 38.2, "guest": "Al", "series": ["The resistance that guests add to the Σ7 (111) twist boundary of Cu (fcc)", "The resistance that Al adds to conductors' grain boundaries"], "method": "Landauer transmission at zero bias between two semi-infinite perfect crystals, from plane-wave PAW DFT in our DFT code, in r²SCAN, PBEsol and LAK (the meta-GGA of Lebeda, Aschebrock and Kümmel), all on one structure. The junction's potential comes from a slab of 161 atoms, with about 15 Å or more of each crystal, k-points that span 38 Å or more, a Gaussian smearing of 0.1 eV and no search for lower electronic states. Each crystal's potential comes from a bulk run of its own. The plane waves fade out smoothly around 450 eV in r²SCAN, 360 eV in PBEsol and 570 eV in LAK. The conductance per area, G, is averaged over the electrons' energies at 300 K, with the atoms at rest, and is summed over 899 inequivalent k-points in r²SCAN, which the program refined. With G₁ and G₂ the perfect crystals' ballistic conductances, the specific resistance is 1/G − (1/G₁ + 1/G₂)/2, a formula that takes the arriving electrons' directions to be randomised. 1 fΩ m² is 10⁻¹⁵ Ω m². Those sizes and methods are of the cell with 2.58 guests per nm². The clean boundary has the same cutoffs, in its own repeat.", "structure_found_by": "The clean boundary is flat, ordered and at 0 K. 3,445 trials on interatomic potentials, ranked by the learned potential PET-MAD, proposed its forms. r²SCAN relaxed the best in a periodic bicrystal, whose boundaries are about 14 Å apart, and this is the lowest that ended soundly, or the simplest that ties with it. It was then set between two perfect crystals at r²SCAN's lattice, which were held at the offset of that bicrystal's grains, and r²SCAN relaxed the 19 Å between them again, in a slab with about 7 Å or more of each. At 0.86 guests per nm², a learned potential proposed the guest's sites, r²SCAN relaxed 16 of them, and the lowest sound one was taken. Each denser cell starts from that site in a smaller repeat, with no new search, so it needn't be the lowest form at its coverage, and whether it would form wasn't calculated. Every cell was relaxed as a bicrystal with guests at one of its two boundaries, whose grains could part and slide, and then between perfect crystals as the clean one was. The guests are an ordered array, and not a random one. The dilute guest had no moment over 0.1 μB, so no cell has spin.", "tests": "On 15 ordered grain boundaries in 11 conductors, 25 Å of each crystal in the slab changed the resistance by at most 0.5%. Relaxing a region about 10 Å thicker around each of those boundaries changed its resistance by at most 2%. As a second code, SIESTA with TBtrans repeated 200 of our smaller ordered boundaries in PBEsol, on the same structures and by the same formula. Of those, 95 had a guest, and 183 were drawn at random. It gave no result on 2 more. Our DFT code's whole resistance differed from SIESTA's by a median 1.3%, and by at most 20%. In seven null tests, in which the guest was the host's own atom in a shaken supercell, the resistance came within 1.5% of the clean boundary's, and our margin for a real change is twice that. Without the refined run, what the guests add in the main method moved by a median 0.2% of the clean boundary's resistance, and by at most 3%, in 51 cells of 19 cases. A null test at copper's coherent twin was then 3.6% off, so without that run the margin is 7% at a boundary that reflects under a tenth.", "lab_check": "We found no usable measurement of what a known amount of an impurity adds to a boundary's resistance. On elemental metals' clean boundaries this method missed its lab check, as in earlier studies, since real polycrystals resisted up to several times as much.", "the_dilute_site": {"about": "In r²SCAN, PBEsol and RPBE, on r²SCAN's structures, scaled to each method's lattice, at a fixed length and at 0 K. A negative energy favours the boundary over the guest's lowest site in the bulk. In 20 tests, twice the area moved such an energy by about 0.04 eV on average (3 to 6% of the mean size), and by 0.2 eV at most. The lab check above isn't of these energies.", "sort": "in place of Cu", "distance_from_the_boundary's_plane_A": 1.03, "segregation_energy_eV": {"r²SCAN": -0.08, "PBEsol": -0.08, "RPBE": -0.05}}, "by_coverage": [{"guests_per_nm2": 0.86, "guests'_spacing_along_their_rows_and_between_those_A": [11.6, 10.0], "doubts": ["Some of these results are doubtful; see the notes after them."], "results": {"r²SCAN": {"specific_resistance_fOhm_m2": 0.0978, "conductance_per_fOhm_m2": 1.006, "perfect_crystal's_ballistic_conductance_per_fOhm_m2": 1.12, "percent_of_channels_reflected": 9.84, "percent_that_must_reflect_for_want_of_a_channel_at_the_same_wavevector_of_this_cell": 1.0, "program's_estimate_of_the_k_sum's_error_in_the_conductance_percent": 0.4}, "PBEsol": {"specific_resistance_fOhm_m2": 0.0984, "conductance_per_fOhm_m2": 1.005, "perfect_crystal's_ballistic_conductance_per_fOhm_m2": 1.11, "percent_of_channels_reflected": 9.89, "percent_that_must_reflect_for_want_of_a_channel_at_the_same_wavevector_of_this_cell": 1.0, "program's_estimate_of_the_k_sum's_error_in_the_conductance_percent": 0.4}, "LAK": {"specific_resistance_fOhm_m2": 0.0995, "conductance_per_fOhm_m2": 1.004, "perfect_crystal's_ballistic_conductance_per_fOhm_m2": 1.12, "percent_of_channels_reflected": 9.99, "percent_that_must_reflect_for_want_of_a_channel_at_the_same_wavevector_of_this_cell": 1.0, "program's_estimate_of_the_k_sum's_error_in_the_conductance_percent": 0.5}}, "clean_boundary's_specific_resistance_fOhm_m2": {"r²SCAN": 0.104, "PBEsol": 0.106, "LAK": 0.105}, "added_resistance_fOhm_m2": {"r²SCAN": -0.006, "PBEsol": -0.007, "LAK": -0.005}, "added_as_percent_of_the_clean": {"r²SCAN": -6, "PBEsol": -7, "LAK": -5}, "agreement": "All 3 methods with a value have it lower the resistance, by 5% to 7%.", "in_r²SCAN": {"guest's_neighbours_within_1.25_times_its_shortest_bonds_A": {"Cu": [2.48, 2.49, 2.51, 2.51, 2.51, 2.56, 2.57, 2.57, 2.58, 2.6, 2.6, 2.86]}, "widening_over_the_clean_boundary_A": 0.01, "grains'_slide_from_the_start_A": 1.07, "largest_change_in_a_distance_under_3.5_A_from_the_start_A": 1.31, "guest's_Bader_charge_e": 1.71}, "notes_on_the_results": {"doubts": ["From its start at the searched site the grains slid by 1.1 Å, and neighbours' distances changed by up to 1.3 Å. So the boundary has changed its form, and the added resistance includes that.", "In r²SCAN and PBEsol and LAK this cell or the clean one lacks the second, refined self-consistent run, so their difference is less sure."]}}, {"guests_per_nm2": 2.58, "guests'_spacing_along_their_rows_and_between_those_A": [6.7, 5.8], "doubts": ["Some of these results are doubtful; see the notes after them."], "results": {"r²SCAN": {"specific_resistance_fOhm_m2": 0.133, "conductance_per_fOhm_m2": 0.972, "perfect_crystal's_ballistic_conductance_per_fOhm_m2": 1.12, "percent_of_channels_reflected": 12.9, "percent_that_must_reflect_for_want_of_a_channel_at_the_same_wavevector_of_this_cell": 4.0, "program's_estimate_of_the_k_sum's_error_in_the_conductance_percent": 0.4}, "PBEsol": {"specific_resistance_fOhm_m2": 0.131, "conductance_per_fOhm_m2": 0.9727, "perfect_crystal's_ballistic_conductance_per_fOhm_m2": 1.12, "percent_of_channels_reflected": 12.8, "percent_that_must_reflect_for_want_of_a_channel_at_the_same_wavevector_of_this_cell": 4.0, "program's_estimate_of_the_k_sum's_error_in_the_conductance_percent": 0.5}, "LAK": {"specific_resistance_fOhm_m2": 0.138, "conductance_per_fOhm_m2": 0.9672, "perfect_crystal's_ballistic_conductance_per_fOhm_m2": 1.12, "percent_of_channels_reflected": 13.3, "percent_that_must_reflect_for_want_of_a_channel_at_the_same_wavevector_of_this_cell": 3.0, "program's_estimate_of_the_k_sum's_error_in_the_conductance_percent": 0.3}}, "clean_boundary's_specific_resistance_fOhm_m2": {"r²SCAN": 0.104, "PBEsol": 0.106, "LAK": 0.105}, "added_resistance_fOhm_m2": {"r²SCAN": 0.029, "PBEsol": 0.025, "LAK": 0.033}, "added_as_percent_of_the_clean": {"r²SCAN": 28, "PBEsol": 24, "LAK": 32}, "agreement": "All 3 methods with a value have it raise the resistance, by 24% to 32%.", "in_r²SCAN": {"guest's_neighbours_within_1.25_times_its_shortest_bonds_A": {"Cu": [2.5, 2.51, 2.51, 2.56, 2.56, 2.57, 2.57, 2.57, 2.57, 2.58, 2.58, 2.58]}, "widening_over_the_clean_boundary_A": 0.03, "grains'_slide_from_the_start_A": 0.1, "largest_change_in_a_distance_under_3.5_A_from_the_start_A": 1.6, "guest's_Bader_charge_e": 1.7}, "notes_on_the_results": {"doubts": ["From its start at the searched site the grains slid by 0.1 Å, and neighbours' distances changed by up to 1.6 Å. So the boundary has changed its form, and the added resistance includes that.", "In r²SCAN and PBEsol and LAK this cell or the clean one lacks the second, refined self-consistent run, so their difference is less sure."]}}], "the_boundary": {"about": "In r²SCAN, for the clean boundary in the periodic bicrystal. A bond joins atoms within 3.05 Å. An atom is disturbed if its neighbours lie, as a root mean square, over a tenth of the shortest bond from their places in either grain.", "lattice_constants_A": [3.576, 3.576, 3.576], "energy_J_m2": 0.41, "excess_volume_A3_per_A2": 0.11, "repeat's_area_A2": 38.8, "the_boundary's_plane_is": "no mirror or glide plane", "disturbed_atoms_per_nm2": 36.1, "net_bonds_missing_per_nm2": 5.2, "shortest_distances_A": {"bicrystal": {"Cu–Cu": 2.35}, "bulk": {"Cu–Cu": 2.53}}}, "structure_at_2.58_guests_per_nm2": {"guest's_place_among_the_atoms_between_counted_from_0": 34, "repeat_in_the_plane_A": [[6.6894, 0.0, 0.0], [3.3447, 5.7932, 0.0]], "lower_crystal": {"fills_the_heights_below_A": 3.157, "vectors_A": [[0.4778, -2.4828, 0.0], [2.3891, -0.8276, 0.0], [0.9556, -1.1035, 2.0644]], "atoms_A": [["Cu", 5.058, 5.411, 6.253]]}, "atoms_between_A": [["Cu", 0.758, 0.721, 4.189], ["Cu", 6.492, 5.687, 4.189], ["Cu", 8.88, 4.859, 4.189], ["Cu", 4.58, 4.032, 4.189], ["Cu", 6.969, 3.204, 4.19], ["Cu", 2.669, 2.376, 4.189], ["Cu", 5.058, 1.549, 4.189], ["Cu", 3.625, 1.273, 6.255], ["Cu", 5.059, 5.411, 6.255], ["Cu", 6.014, 0.446, 6.254], ["Cu", 3.146, 3.755, 6.254], ["Cu", 5.535, 2.928, 6.255], ["Cu", 1.236, 2.1, 6.255], ["Cu", 7.448, 4.584, 6.255], ["Cu", 3.625, 5.135, 8.314], ["Cu", 6.017, 4.307, 8.321], ["Cu", 8.401, 3.478, 8.321], ["Cu", 6.491, 1.827, 8.321], ["Cu", 2.193, 0.995, 8.322], ["Cu", 4.1, 2.652, 8.322], ["Cu", 4.582, 0.172, 8.322], ["Cu", 4.589, 4.039, 10.377], ["Cu", 8.882, 4.849, 10.377], ["Cu", 0.748, 0.725, 10.377], ["Cu", 6.97, 3.204, 10.395], ["Cu", 6.503, 5.683, 10.396], ["Cu", 2.66, 2.368, 10.395], ["Cu", 5.056, 1.561, 10.395], ["Cu", 3.199, 3.741, 12.425], ["Cu", 5.975, 0.409, 12.426], ["Cu", 5.046, 5.463, 12.427], ["Cu", 7.881, 2.097, 12.489], ["Cu", 7.473, 4.545, 12.488], ["Cu", 5.557, 2.97, 12.489], ["Al", 3.626, 1.273, 12.528], ["Cu", 6.976, 3.199, 14.611], ["Cu", 7.471, 5.704, 14.646], ["Cu", 2.208, 1.517, 14.646], ["Cu", 4.559, 2.374, 14.647], ["Cu", 5.058, 4.792, 14.689], ["Cu", 6.555, 0.739, 14.689], ["Cu", 2.626, 4.062, 14.69], ["Cu", 1.712, 2.914, 16.716], ["Cu", 6.018, 2.105, 16.715], ["Cu", 6.51, 4.574, 16.715], ["Cu", 3.631, 1.267, 16.726], ["Cu", 8.889, 5.417, 16.737], ["Cu", 1.252, 0.432, 16.737], ["Cu", 4.098, 3.745, 16.737], ["Cu", 7.453, 1.818, 18.787], ["Cu", 7.933, 4.3, 18.787], ["Cu", 5.543, 3.475, 18.787], ["Cu", 5.065, 0.996, 18.791], ["Cu", 2.68, 0.161, 18.791], ["Cu", 3.15, 2.644, 18.792], ["Cu", 3.632, 5.129, 18.798], ["Cu", 5.066, 4.852, 20.856], ["Cu", 7.455, 5.68, 20.856], ["Cu", 6.498, 0.716, 20.856], ["Cu", 2.197, 1.541, 20.856], ["Cu", 4.587, 2.371, 20.856], ["Cu", 6.976, 3.198, 20.853], ["Cu", 2.675, 4.025, 20.856]], "upper_crystal": {"fills_the_heights_above_A": 21.888, "vectors_A": [[1.9113, -1.6552, 0.0], [2.3891, 0.8276, 0.0], [1.4334, -0.2759, 2.0644]], "atoms_A": [["Cu", 3.632, 5.129, 18.792]]}}, "run_times": ["r²SCAN relaxation between two leads, in our DFT code (105 atoms): 12 s on one H200.", "r²SCAN relaxation of a bicrystal and its third vector, in our DFT code, 4 runs (91 to 273 atoms): 132 to 879 s each on 32 vCPUs (AMD EPYC, AMD EPYC 9755, Intel Xeon).", "r²SCAN relaxation between two leads, in our DFT code, 2 runs (105 to 315 atoms): 88 to 1,395 s each on 32 vCPUs (AMD EPYC, AMD EPYC 9755).", "r²SCAN transmission in our DFT code, 3 runs (161 to 483 atoms): 175 to 1,069 s each on one H100.", "PBEsol transmission in our DFT code, 3 runs (161 to 483 atoms): 207 to 812 s each on one H100.", "LAK transmission in our DFT code, 3 runs (161 to 483 atoms): 205 to 3,379 s each on one H100."]}